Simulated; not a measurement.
{"formula": "ZrZnIn", "space_group": "P6_3/mmc", "property": "Bader charges", "method": {"name": "r²SCAN, with Bader's analysis of the density", "program": "our DFT code", "known_error": "In our tests on over 100 crystals, our DFT code's and VASP's mean charges of an element differed by 0.01 e in the median, and by about 0.3 e at most, in perchlorates, where our DFT code's match a calculation with all the electrons."}, "notes": ["A Bader charge is not an oxidation state: in a salt it's usually smaller, and in an alloy it also counts how the atoms share the space.", "Our own script averages the atoms' charges, and gives any maximum of the density on a bond between two like atoms of a non-metal or metalloid to those atoms.", "Electrons between the atoms, as in an electride, count as an atom's unless the density has a maximum there."], "structure": {"cell": {"a": 4.546, "c": 6.514}, "sites": [["Zr", "2a", 0, 0, 0], ["Zn", "2c", "1/3", "2/3", 0.25], ["In", "2d", "1/3", "2/3", 0.75]], "relaxed_in": "r²SCAN", "starting_structure": "a calculated one from the Alexandria database"}, "values": {"mean_charges_e": {"Zr": 1.18, "Zn": -0.5, "In": -0.68}, "mean_basin_volumes_Å3": {"Zr": 17.1, "Zn": 17.7, "In": 23.5}}, "ground_state": {"method": "r²SCAN", "program": "our DFT code", "energy_above_hull_meV_per_atom": 29, "magnetic_order": "none"}, "notes_on_the_results": {"notes": ["The remaining notes are on the crystal's structure and ground state.", "Another structure of this formula, one from OQMD in space group Cmmm, lies 6 meV per atom below the crystal."]}, "run_times": {"this_property": ["Our DFT code, r²SCAN single point with Bader charges (6 atoms, 968 k-points): 10 s on 4 vCPUs (AMD EPYC)."]}}